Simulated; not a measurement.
{"formula": "TaMnNi4", "space_group": "F-43m", "property": "relaxed structure and formation energy", "method": {"name": "r²SCAN", "program": "dft", "known_error": "On magnetic metals in our tests, it missed measured formation enthalpies by 0.08 eV per atom and volumes by 2% on average. Its competing phases and elements may have used any of our builds. Put on one zero, their energies agreed within 0.13 meV per atom in nine of ten, but about one magnetic run in fifty ended in another state."}, "notes": ["A learned potential took the relaxation's first steps, and DFT finished it. No distortion of lower symmetry was looked for, except any that an order of spins or orbitals brings, so the crystal may be unstable against one.", "The values with spin–orbit coupling rest on a further run, with no atom moved and the spins started along c. All the others leave it out.", "The hull is built from a list of measured and predicted phases of these elements, in the same method. Most of those were relaxed by a learned potential and then loosely by DFT, which in a few left the potential's cell as it was.", "In our tests the cohesive energies of 22 transition metals missed by 0.4 eV per atom on average, and a compound carries its elements' errors in proportion.", "The states at the Fermi level are averaged over about 0.1 eV.", "The formation energy is relative to bcc Ta, antiferromagnetic δ-Mn (lower in r²SCAN than its usual form) and ferromagnetic fcc Ni.", "Our list of phases has no other structure of this formula, so none was compared.", "r²SCAN can give a metal moments that are too large, or that the real one lacks, and can choose the wrong order."], "structure": {"cell": {"a": 6.622}, "sites": [["Ta", "4a", 0, 0, 0], ["Mn", "4c", 0.25, 0.25, 0.25], ["Ni", "16e", 0.6246, 0.6246, 0.6246]], "relaxed_in": "r²SCAN", "before_relaxation": {"source": "a calculated one from the Alexandria database", "space_group": "F-43m", "cell": {"a": 6.671}, "sites": [["Ta", "4a", 0, 0, 0], ["Mn", "4c", 0.25, 0.25, 0.25], ["Ni", "16e", 0.6246, 0.6246, 0.6246]]}}, "values": {"formation_energy_eV_per_atom": -0.264, "energy_above_hull_meV_per_atom": 61, "cohesive_energy_eV_per_atom": 5.23, "band_gap_eV": 0.0, "states_at_fermi_level_per_eV_per_atom": 0.57, "unenhanced_sommerfeld_coefficient_mJ_per_K2_per_mol_of_atoms": 1.35, "density_g_per_cm3": 10.77, "volume_Å3_per_atom": 12.1, "magnetic_order": "ferromagnetic", "kind_of_order_is_decided_in_this_method": true, "net_moment_μB_per_formula_unit": 4.57, "formation_energy_with_spin_orbit_eV_per_atom": -0.264, "band_gap_with_spin_orbit_eV": 0.0, "states_at_fermi_level_with_spin_orbit_per_eV_per_atom": 0.57, "dimensions_of_bonding": 3, "is_polar": false, "nearest_neighbours_Å": {"Ni–Ni": 2.33, "Mn–Ni": 2.74, "Ta–Ni": 2.75}, "neighbours": {"Ta": "12 Ni at 2.75 Å and 4 Mn at 2.87 Å", "Mn": "12 Ni at 2.74 Å and 4 Ta at 2.87 Å", "Ni": "6 Ni (3 at 2.33 and 3 at 2.35 Å), 3 Mn at 2.74 Å and 3 Ta at 2.75 Å [icosahedron]"}, "lowest_mixture_of_other_formulas": [{"formula": "TaNi3", "space_group": "I4/mmm", "share_of_atoms": 0.667, "formation_energy_eV_per_atom": -0.341, "structure_is_from": "the Materials Project"}, {"formula": "MnNi", "space_group": "Pm-3m", "share_of_atoms": 0.333, "formation_energy_eV_per_atom": -0.292, "structure_is_from": "the Materials Project"}], "energy_above_that_mixture_meV_per_atom": 61}, "run_times": {"relaxation_and_ground_state": ["The learned potential PET-OMat, first guess at the structure, which DFT may not use (6 atoms): 10 s on 4 vCPUs (Intel Xeon).", "r²SCAN single point, 7 runs (spin-polarised): from 9 s (6 atoms, 5×5×5 k-mesh) to 51 s (12 atoms, 432 k-points, light settings) on 4 vCPUs (Intel Xeon), summing to 2.1 min.", "r²SCAN single point, 5 runs (spin-polarised): from 6 s (12 atoms, 432 k-points, light settings) to 67 s (24 atoms, 392 k-points) on 16 vCPUs, summing to 2.3 min.", "r²SCAN relaxation (6 atoms, 8×8×8 k-mesh, spin-polarised, 4 steps): 19 s on 4 vCPUs (Intel Xeon).", "r²SCAN relaxation, 2 runs (spin-polarised, 5 steps): 18 s (24 atoms, 128 k-points) and 21 s (12 atoms, 256 k-points) on 16 vCPUs.", "r²SCAN single point with band energies (6 atoms, 11×11×11 k-mesh, bands at 108 k-points, spin-polarised): 33 s on 4 vCPUs (Intel Xeon).", "r²SCAN single point with density of states (6 atoms, 6×6×6 k-mesh, 12×12×12 k-mesh for the density of states, spin-polarised): 17 s on 4 vCPUs (Intel Xeon).", "r²SCAN+SOC single point with density of states (6 atoms, 6×6×6 k-mesh, 12×12×12 k-mesh for the density of states): 46 s on 16 vCPUs (Intel Xeon).", "Together these used 73 vCPU-minutes."]}}